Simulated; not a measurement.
{"formula": "Ca2ReN3", "space_group": "C2/c", "property": "relaxed structure and formation energy", "method": {"name": "r²SCAN", "program": "dft", "known_error": "On compounds other than oxides and halides in our tests, it missed measured formation enthalpies by 0.06 eV per atom and volumes by 1.6% on average. Its competing phases and elements may have used any of our builds. Put on one zero, their energies agreed within 0.13 meV per atom in nine of ten, but about one magnetic run in fifty ended in another state."}, "notes": ["A learned potential took the relaxation's first steps, and DFT finished it. No distortion of lower symmetry was looked for, except any that an order of spins or orbitals brings, so the crystal may be unstable against one.", "The values with spin–orbit coupling rest on a further run, with no atom moved. All the others leave it out.", "The hull is built from a list of measured and predicted phases of these elements, in the same method. Most of those were relaxed by a learned potential and then loosely by DFT, which in a few left the potential's cell as it was.", "In our tests the cohesive energies of 22 transition metals missed by 0.4 eV per atom on average, and a compound carries its elements' errors in proportion.", "A label such as Ca1 counts that element's sites, in the structure's order.", "The formation energy is relative to fcc Ca, hcp Re and N₂ molecules."], "caution": "Some of these results are doubtful; see the notes after them.", "values": {"formation_energy_eV_per_atom": -0.95, "energy_above_hull_meV_per_atom": 0, "cohesive_energy_eV_per_atom": 5.3, "band_gap_eV": 0.0, "states_at_fermi_level_per_eV_per_atom": 0.1, "unenhanced_sommerfeld_coefficient_mJ_per_K2_per_mol_of_atoms": 0.23, "density_g_per_cm3": 6.08, "volume_Å3_per_atom": 14.04, "magnetic_order": "none", "formation_energy_with_spin_orbit_eV_per_atom": -0.942, "band_gap_with_spin_orbit_eV": 0.0, "states_at_fermi_level_with_spin_orbit_per_eV_per_atom": 0.09, "dimensions_of_bonding": 3, "is_polar": false, "nearest_neighbours_Å": {"Re–N": 1.84, "Ca–N": 2.41}, "neighbours": {"Ca1": "7 N at 2.41 to 2.97 Å", "Ca2": "7 N at 2.42 to 2.72 Å", "Re": "4 N at 1.84 to 2.04 Å and 1 Re at 2.74 Å [ReN₄, with angles of 88 to 144°]", "N1": "2 Re at 1.91 Å (179° apart) and 4 Ca (2 at 2.63 and 2 at 2.65 Å)", "N2": "2 Re at 2.04 Å (84° apart) and 4 Ca (2 at 2.41 and 2 at 2.63 Å)", "N3": "1 Re at 1.84 Å and 5 Ca (3 at 2.42 to 2.51 and 2 at 2.83 to 2.97 Å)", "N4": "1 Re at 1.85 Å and 5 Ca at 2.46 to 2.72 Å"}, "shortest_distances_of_other_pairs_Å": {"Ca–Re": 3.11, "Ca–Ca": 3.3}, "lowest_mixture_of_other_formulas": [{"formula": "Ca3ReN4", "space_group": "P31c", "share_of_atoms": 0.667, "formation_energy_eV_per_atom": -1.004, "structure_is_from": "the Materials Project"}, {"formula": "CaReN2", "space_group": "P4/mmm", "share_of_atoms": 0.333, "formation_energy_eV_per_atom": -0.809, "structure_is_from": "Alexandria"}], "energy_above_that_mixture_meV_per_atom": -12}, "structure": {"cell": {"a": 5.273, "b": 10.743, "c": 11.978, "beta": 96.82}, "sites": [["Ca", "8f", 0.2177, 0.2021, 0.3609], ["Ca", "8f", 0.238, 0.1117, 0.9226], ["Re", "8f", 0.2081, 0.4932, 0.8302], ["N", "4e", 0, 0.009, 0.25], ["N", "4e", 0, 0.3655, 0.25], ["N", "8f", 0.1916, 0.3305, 0.8775], ["N", "8f", 0.2402, 0.4105, 0.459]], "relaxed_in": "r²SCAN", "before_relaxation": {"source": "a calculated one from the Alexandria database", "space_group": "C2/c", "cell": {"a": 5.328, "b": 10.815, "c": 12.057, "beta": 96.81}, "sites": [["Ca", "8f", 0.2187, 0.2022, 0.361], ["Ca", "8f", 0.2381, 0.1117, 0.9226], ["Re", "8f", 0.2088, 0.4934, 0.8303], ["N", "4e", 0, 0.0085, 0.25], ["N", "4e", 0, 0.3648, 0.25], ["N", "8f", 0.1905, 0.3299, 0.8774], ["N", "8f", 0.2402, 0.4101, 0.4597]]}}, "notes_on_the_results": {"notes": ["The states at the Fermi level are averaged over about 0.1 eV. Its bands overlap so little that this average may be what gives it most of them, so they and the Sommerfeld coefficient are only rough.", "Through its 7 N, Ca1 shares faces with 2 Ca, edges with 7 Ca and 3 Re, and corners with 5 Ca and 3 Re. Through its 7 N, Ca2 shares a face with 1 Ca, edges with 8 Ca and 4 Re, and corners with 7 Ca and 1 Re. Through its 4 N, Re shares edges with 7 Ca, and corners with 4 Ca and 2 Re (Re–N–Re 84 to 179°).", "Another structure of this formula, one from the Materials Project in space group Cmce, lies 132 meV per atom above the crystal.", "No lower state came from starting with parallel spins.", "It has no gap, as the valence and conduction bands overlap, by at least 0.11 eV.", "With spin–orbit coupling it has no gap, as the valence and conduction bands touch. Without it there is none, as they overlap by at least 0.11 eV.", "Its bands, in r²SCAN, touch or overlap only slightly, and that functional can close a real gap."]}, "run_times": {"relaxation_and_ground_state": ["The learned potential PET-MAD, first guess at the structure, which DFT may not use (24 atoms): 13 s on 4 vCPUs (Intel Xeon).", "r²SCAN single point (24 atoms, 30 k-points, spin-polarised): 40 s on 4 vCPUs (Intel Xeon).", "r²SCAN single point, 4 runs (24 atoms): from 9 s (120 k-points, light settings) to 42 s (320 k-points) on 16 vCPUs (Intel Xeon), summing to 91 s.", "r²SCAN relaxation (24 atoms, 147 k-points, 7 steps): 13 s on 16 vCPUs (AMD EPYC).", "r²SCAN single point with band energies, 3 runs (24 atoms, 144 k-points): from 8 s (bands at 41 k-points) to 29 s (bands at 186 k-points) on 16 vCPUs, summing to 61 s.", "r²SCAN single point with density of states (24 atoms, 75 k-points, 600-point k-mesh for the density of states): 44 s on 16 vCPUs (Intel Xeon).", "r²SCAN+SOC single point with density of states (24 atoms, 75 k-points, 600-point k-mesh for the density of states): 11 min on 16 vCPUs (Intel Xeon).", "r²SCAN+SOC single point with band energies (24 atoms, 75 k-points, bands at 13 k-points): 26 s on 16 vCPUs (Intel Xeon).", "Together these used 4.1 vCPU-hours."]}}